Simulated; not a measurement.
{"formula": "FrBi2Cl7", "space_group": "Cmmm", "property": "relaxed structure and formation energy", "method": {"name": "r²SCAN+rVV10", "program": "dft", "known_error": "On compounds with a large volume per atom in our tests, it missed measured formation enthalpies by 0.06 eV per atom and volumes by 1.7% on average."}, "notes": ["A learned potential took the relaxation's first steps, and DFT finished it. No distortion of lower symmetry was looked for, except any that an order of spins or orbitals brings, so the crystal may be unstable against one.", "The values with spin–orbit coupling rest on a further run, with no atom moved. All the others leave it out. In our tests on four compounds of Pb, formation energies lay 0.12 eV per atom below measured enthalpies on average without the coupling, and 0.03 below with it.", "The hull is built from a list of measured and predicted phases of these elements, in the same method. Most of those were relaxed by a learned potential and then loosely by DFT, which in a few left the potential's cell as it was.", "A label such as Cl1 counts that element's sites, in the structure's order.", "The formation energy is relative to bcc Fr (a calculated form, as the solid has never been made), rhombohedral Bi and Cl₂ molecules.", "Our list of phases has no other structure of this formula, so none was compared.", "Nearly all the compounds of Fr from which the hull is built are copies of like elements' compounds, so a missing competing phase is likelier than usual.", "Francium has no stable isotope, so this crystal is radioactive.", "Without spin–orbit coupling, the gap in r²SCAN+rVV10 of a compound of Pb, Bi or Po can be far wider than the real one, as it is in PbTe and Bi₂Te₃.", "With spin–orbit coupling a gap in r²SCAN+rVV10 is usually too narrow, so it needn't be nearer the real one than the gap without."], "values": {"formation_energy_eV_per_atom": -1.451, "energy_above_hull_meV_per_atom": 35, "band_gap_eV": 2.13, "gap_is_direct": false, "least_direct_gap_eV": 2.43, "density_g_per_cm3": 4.56, "volume_Å3_per_atom": 32.35, "magnetic_order": "none", "formation_energy_with_spin_orbit_eV_per_atom": -1.361, "band_gap_with_spin_orbit_eV": 1.57, "least_direct_gap_with_spin_orbit_eV": 1.65, "dimensions_of_bonding": 3, "is_polar": false, "nearest_neighbours_Å": {"Bi–Cl": 2.71, "Fr–Cl": 3.69}, "neighbours": {"Fr": "10 Cl (8 at 3.69 and 2 at 3.96 Å)", "Bi": "7 Cl (2 at 2.71, 3 at 2.77 and 2 at 2.82 Å) [BiCl₇ pentagonal bipyramid]", "Cl1": "2 Bi at 2.77 Å (180° apart)", "Cl2": "2 Bi at 2.71 Å (171° apart) and 1 Fr at 3.96 Å", "Cl3": "2 Bi at 2.77 and 2.82 Å (108° apart) and 2 Fr at 3.69 Å"}, "lowest_mixture_of_other_formulas": [{"formula": "BiCl3", "space_group": "Cmc2_1", "share_of_atoms": 0.533, "formation_energy_eV_per_atom": -1.23, "structure_is_from": "our own calculations"}, {"formula": "Fr3Bi2Cl9", "space_group": "Pnma", "share_of_atoms": 0.467, "formation_energy_eV_per_atom": -1.778, "structure_is_by_analogy": true}], "energy_above_that_mixture_meV_per_atom": 35}, "structure": {"cell": {"a": 8.625, "b": 13.875, "c": 5.406}, "sites": [["Fr", "2a", 0, 0, 0], ["Bi", "4j", 0, 0.3003, 0.5], ["Cl", "2c", 0.5, 0, 0.5], ["Cl", "4i", 0, 0.2856, 0], ["Cl", "8q", 0.188, 0.138, 0.5]], "relaxed_in": "r²SCAN+rVV10", "before_relaxation": {"source": "a guess, made by putting other elements into another crystal's structure, with its cell estimated from like compounds, by learned potentials and a fit to DFT's volumes", "space_group": "Cmmm", "cell": {"a": 8.718, "b": 14.07, "c": 5.446}, "sites": [["Fr", "2a", 0, 0, 0], ["Bi", "4j", 0, 0.3011, 0.5], ["Cl", "2c", 0.5, 0, 0.5], ["Cl", "4i", 0, 0.2849, 0], ["Cl", "8q", 0.1872, 0.1387, 0.5]]}}, "notes_on_the_results": {"notes": ["Through its 7 Cl, Bi shares edges with 2 Bi, and corners with 3 Bi. That count leaves out Fr.", "The relaxed crystal is itself among the listed phases, one built by analogy with a form of CsBi₂Cl₇.", "No moments survive from a start with parallel spins.", "The band gap is indirect, from the zone-boundary point k = (0.5, 0.5, 0.5) to the zone-boundary point k = (0, 0, 0.5). The least direct gap lies at the zone-boundary point k = (0.5, 0.5, 0.5). Here k is in the reciprocal axes of the conventional cell."]}, "run_times": {"relaxation_and_ground_state": ["The learned potential PET-MAD, first guess at the structure, which DFT may not use (10 atoms): 14 s on 4 vCPUs (AMD EPYC).", "r²SCAN+rVV10 single point, 3 runs (10 atoms): from 17 s (24 k-points) to 54 s (32 k-points, spin-polarised) on 4 vCPUs (Intel Xeon), summing to 97 s.", "r²SCAN+rVV10 relaxation (10 atoms, 32 k-points, 5 steps): 62 s on 4 vCPUs (Intel Xeon).", "r²SCAN+rVV10 single point with band energies (10 atoms, 32 k-points, bands at 60 k-points): 11 s on 16 vCPUs (Intel Xeon).", "r²SCAN+rVV10 single point with band energies (10 atoms, 32 k-points, bands at 27 k-points): 28 s on 4 vCPUs (Intel Xeon).", "r²SCAN+rVV10+SOC single point with band energies, 2 runs (10 atoms, 24 k-points): 37 s (bands at 9 k-points) and 2.8 min (with a search for the band edges over many further k-points) on 16 vCPUs (Intel Xeon).", "Together these used 70 vCPU-minutes."]}}